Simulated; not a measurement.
{"formula": "Bi2IrSe4Cl", "space_group": "C2/m", "property": "Bader charges", "method": {"name": "r²SCAN+rVV10, with Bader's analysis of the density", "program": "our DFT code", "known_error": "In our tests on over 100 crystals, our DFT code's and VASP's mean charges of an element differed by 0.01 e in the median, and by about 0.3 e at most, in perchlorates, where our DFT code's match a calculation with all the electrons."}, "notes": ["A Bader charge is not an oxidation state: in a salt it's usually smaller, and in an alloy it also counts how the atoms share the space.", "Our own script averages the atoms' charges, and gives any maximum of the density on a bond between two like atoms of a non-metal or metalloid to those atoms.", "The values leave out spin–orbit coupling.", "The remaining notes are on the crystal's structure and ground state.", "Without spin–orbit coupling, the gap in r²SCAN+rVV10 of a compound of Pb, Bi or Po can be far wider than the real one, as it is in PbTe and Bi₂Te₃."], "caution": "The crystal's structure or ground state is in some doubt; see the notes after the results.", "values": {"mean_charges_e": {"Bi": 1.19, "Ir": 0.28, "Se": -0.49, "Cl": -0.71}, "mean_basin_volumes_Å3": {"Bi": 22.9, "Ir": 18.0, "Se": 25.2, "Cl": 26.2}}, "structure": {"cell": {"a": 12.243, "b": 3.929, "c": 8.735, "beta": 114.74}, "sites": [["Bi", "4i", 0.195, 0, 0.7188], ["Ir", "2a", 0, 0, 0], ["Se", "4i", 0.1515, 0, 0.3026], ["Se", "4i", 0.3853, 0, 0.0441], ["Cl", "2d", 0, 0.5, 0.5]], "relaxed_in": "r²SCAN+rVV10", "starting_structure": "a calculated one, made by putting other elements into a structure from the Materials Project or the Crystallography Open Database and relaxing it with the learned potential PET-OMat"}, "ground_state": {"method": "r²SCAN+rVV10", "program": "our DFT code", "energy_above_hull_meV_per_atom": 37, "magnetic_order": "none"}, "notes_on_the_results": {"notes": ["The remaining notes are on the crystal's structure and ground state.", "The crystal's relaxation moved far from the starting structure."]}, "run_times": {"this_property": ["Our DFT code, r²SCAN+rVV10 single point with Bader charges (8 atoms, 240 k-points): 50 s on 4 vCPUs (Intel Xeon)."]}}